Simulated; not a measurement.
{"formula": "BaCuTeF", "space_group": "P4/nmm", "property": "relaxed structure and ground state", "method": {"name": "SCAN", "program": "VASP 6.6.1", "in_general": "The crystal is relaxed with density functional theory in VASP, a plane-wave PAW code, using SCAN, a meta-GGA functional, with spin. DFT starts from a learned potential's guess (PET-MAD or PET-OMat) where that lies near the starting structure, and from the starting structure too where the guess goes far. A few collinear magnetic orders are tried wherever a moment survives, and the relaxation keeps the starting symmetry unless such an order lowers it. All this is at 0 K, for perfectly ordered crystals, without zero-point energy, spin–orbit coupling, a Hubbard U or long-range dispersion forces. VASP gives the energies, forces and stresses, and our own optimiser moves the atoms and the cell, with the stress corrected for the finite cutoff.", "caveats": ["Spin–orbit coupling, which is left out, may narrow this gap. In our tests on 257 tellurides, pooled over methods from PBE and r²SCAN to hybrids and G₀W₀, it took 0.2 eV off the gap in the median, and up to 0.6."]}, "values": {"volume_Å3_per_atom": 22.72, "density_g_per_cm3": 6.35, "formation_energy_eV_per_atom": -2.121, "band_gap_eV": 1.07, "least_direct_gap_eV": 1.07, "magnetic_order": "none"}, "structure": {"origin_choice": 2, "cell": {"a": 4.396, "c": 9.405}, "sites": [["Ba", "2c", 0.25, 0.25, 0.3425], ["Cu", "2a", 0.75, 0.25, 0], ["Te", "2c", 0.25, 0.25, 0.8423], ["F", "2b", 0.75, 0.25, 0.5]], "relaxed_in": "SCAN", "starting_structure": "a calculated one from the Materials Project", "before_relaxation": {"space_group": "P4/nmm", "origin_choice": 2, "cell": {"a": 4.449, "c": 9.527}, "sites": [["Ba", "2c", 0.25, 0.25, 0.3412], ["Cu", "2a", 0.75, 0.25, 0], ["Te", "2c", 0.25, 0.25, 0.8409], ["F", "2b", 0.75, 0.25, 0.5]]}}, "notes_on_the_results": {"notes": ["Relaxed BaCuTeF: space group P4/nmm, 8 atoms in the primitive cell, 22.72 Å³ per atom, 6.35 g/cm³", "Neighbours: Ba has 4 F at 2.65 Å and 4 Te at 3.56 Å [BaF₄Te₄ square antiprism]. Cu has 4 Te at 2.65 Å and 4 Cu at 3.11 Å [CuTe₄ tetrahedron]. Te has 4 Cu at 2.65 Å and 4 Ba at 3.56 Å. F has 4 Ba at 2.65 Å. The shortest Ba–Cu distance is 3.90 Å.", "Formation energy: −2.121 eV per atom, from bcc Ba (space group Im-3m), fcc Cu (space group Fm-3m), trigonal Te (space group P3_121) and F₂ molecules.", "Magnetism: no moments survive from a start with parallel spins.", "Band gap (SCAN): 1.07 eV, direct, at Γ. Spin–orbit coupling, which is left out, may narrow this gap. In our tests on 257 tellurides, pooled over methods from PBE and r²SCAN to hybrids and G₀W₀, it took 0.2 eV off the gap in the median, and up to 0.6."]}, "run_times": {"this_calculation": ["VASP, SCAN single point, 2 runs (8 atoms): 4.4 min (100 k-points) and 4.5 min (32 k-points, spin-polarised, light settings) on 4 vCPUs (AMD EPYC).", "The learned potential PET-OMat, finite-difference Hessian to precondition DFT's relaxation (8 atoms): 13 s on 4 vCPUs (AMD EPYC).", "VASP, SCAN relaxation (8 atoms, 32 k-points, 3 steps): 3.8 min on 16 vCPUs (AMD EPYC).", "VASP, SCAN single point with band energies (8 atoms, 64 k-points, bands at 61 k-points): 3.6 min on 16 vCPUs (AMD EPYC).", "Together these used 2.6 vCPU-hours."]}}